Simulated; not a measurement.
{"what": "Modifying a surface, as before an etch: N replaced by 2 O, on bare cubic TaN(100)", "coverage": "6 exchanges in the cell, which is 7.8 per nm², or 3/4 for each (1×1) cell of the unreconstructed face", "series": "The coverage changes, through 1, 2, 4, 6 and 8 in the cell.", "method": "Plane-wave PAW DFT in our DFT code, with a smooth cutoff centred on 570 eV, a shifted 4×4 mesh, a dipole correction, and Gaussian smearing of 0.2 eV, extrapolated to zero. Slabs and gases were relaxed in r²SCAN+rVV10. RPBE and rev-vdW-DF2 are single points on the r²SCAN+rVV10 structures and lattice, and of those only rev-vdW-DF2 has dispersion. The cell keeps the untreated lattice, so a modified layer can be strained. Energies have no zero-point, thermal or spin–orbit terms, and none is a barrier. Each slab's energy had a search for lower electronic states, spin-polarised ones included. Each gas is the lowest of a few shapes, in each functional's own lowest spin, which needn't be the measured ground state.", "starting_surface": "Ta₃₂N₃₂, over 77.0 Å². The slab was cut from the bulk crystal, with 4 atomic layers. The lowest 2 are held at the bulk's places.", "search": "Basin hopping with short anneals, on the learned potentials PET-MAD-XS and PET-MAD-S (1.6), which have no spin, tried 13,831 structures, with the added atoms on the surface, in its bonds and beneath it. From the lowest, 400 more were tried on another learned potential. The structure shown was missed by this coverage's own search, and taken from another calculation of the same atoms. The surface's own atoms could move, but none was added or lost beyond the exchange, which fixes only the net composition. A structure didn't count if a molecule had come off, if two like added atoms had bonded, if one lay among the held atoms, or if it stood over 6 Å above the starting top. DFT calculated 21 of them and relaxed 15, with PET-MAD-S choosing the optimiser's steps. DFT ranked them without spin, apart from the few that had a search for lower states, and then tried 18 of the others again with spin. The lowest in this cell needn't be the real surface's form, nor one that it can reach.", "known_errors": "This surface's values haven't been checked against measurements. On elemental metals, r²SCAN+rVV10 overbound 14 measured adatoms by a mean 12% of their bonds (0.41 eV), and RPBE erred by 5%. Against nine measured enthalpies of reactions among main-group gases, the bare electronic energies were off by a mean 2% (0.16 eV) in r²SCAN+rVV10, 8% in RPBE, 5% in rev-vdW-DF2 and 2% in HSE06. Against four of tungsten's fluorides, which also lack spin–orbit coupling, r²SCAN+rVV10 overbound by a mean 7% (0.9 eV). Removal energies haven't been checked against measurements, and aren't etch rates. They can jump by several eV between coverages, with how well the hole heals. Of about 1,600 whose remaining atoms another calculation also reached, a fifth were over 10% lower with the rest in its lowest known form. RPBE's removal energies can be far below the others'. In one test each on Si, TiN and HfO₂, relaxing the slabs in RPBE at its own volume raised them by 1, 5 and 19% (up to 0.65 eV), which closed under a fifth of that difference. A second search, twice as hard and from another seed, ended over 0.05 eV a cell above or below the first in 3 of 78 plain overlayers, and in 33 of 76 rebuilt layers. Those 33 differed by a median 3% of the mean reaction energy (0.04 eV), and four by over 10%. On the same structures and one k-point, VASP differed from our DFT code by a mean 0.7% in both 173 reaction energies (0.01 eV) and 100 removal energies (0.03 eV). Lower structures can still have been missed. A rebuilt layer's shift of levels depends on the structure that its search ended in, which all the methods share. In 76 such layers a second search moved it by a mean 22% (0.24 eV) in r²SCAN+rVV10, and by up to 2 eV, with a change of sign. It moved 78 plain overlayers' shifts by a mean 4%, and seven of those by 0.05 to 0.5 eV. We relaxed four structures on this face again in r²SCAN+rVV10, on a slab with two more free layers. That lowered their mean reaction energies by 1 to 6% (0.06 to 0.30 eV), and moved their changes of the work function by at most 8%. The thicker slab needn't be converged either.", "doubts": ["Some of these results are doubtful; see the notes after them."], "lowest_structure_in_r²SCAN+rVV10": "Back bonds broken in the cell, besides those of the atoms that were exchanged: 8. Added atoms that lie beneath a neighbour: 1. Atoms other than H, N, O, S and halogens that lie over 1.2 Å from the starting places that they best match: 4 Ta (up to 3.3 Å; 3 lifted by over 1.5 Å, and at most 2.5).", "reaction_energies_eV (negative is downhill)": [{"reaction": "N(surface) + 2 H₂O(g) → 2 O(surface) + NH₃(g) + 1/2 H₂(g)", "mean_from_the_starting_surface": {"r²SCAN+rVV10": -2.91, "RPBE": -2.51, "rev-vdW-DF2": -2.52}, "methods_on_its_sign": "they agree", "mean_from_4_to_6_in_the_cell": {"r²SCAN+rVV10": -1.86, "RPBE": -1.62, "rev-vdW-DF2": -1.78}}, {"reaction": "N(surface) + O₂(g) → 2 O(surface) + 1/2 N₂(g)", "mean_from_the_starting_surface": {"r²SCAN+rVV10": -6.89, "RPBE": -6.43, "rev-vdW-DF2": -6.52}, "methods_on_its_sign": "they agree"}], "taking_off_an_atom": {"about": "The energy to take one atom of the surface into the gas, alone or with ligands from within 5 Å. PET-MAD-S ranked up to 12 unlike atoms that have enough within that reach, mostly with only their own and the nearest others, and DFT relaxed what the easiest of those left behind. That had no further search, so each value is an upper bound on its reaction's energy in this cell. A lone atom was taken from a modified site. Bonds and moves are net changes, since a like atom can drop into the hole. Only these products were tried.", "from_this_surface": [{"leaves_as": "TaO(g)", "its_unpaired_electrons_in_r²SCAN+rVV10": 1, "energy_eV": {"r²SCAN+rVV10": 7.41, "RPBE": 5.89, "rev-vdW-DF2": 7.19}, "methods_on_the_sign": "they agree", "bonds_cut": {"Ta–N": 3, "Ta–O": 4}, "its_ligands": "It had 1 of its 1 ligand, but by the net change it left 1 of those behind, and took 1 from other atoms.", "atoms_tried": 8, "largest_move_of_the_rest_Å": 2.01, "doubts": ["Some of these results are doubtful; see the notes after them."], "notes_on_the_results": {"doubts": ["It's magnetic in r²SCAN+rVV10 (2.1 μB over all atoms) but hardly or not at all in RPBE, so that may be r²SCAN's known excess of magnetism."]}}, {"leaves_as": "TaO₂(g)", "its_unpaired_electrons_in_r²SCAN+rVV10": 1, "energy_eV": {"r²SCAN+rVV10": 8.73, "RPBE": 6.72, "rev-vdW-DF2": 8.07}, "methods_on_the_sign": "they agree", "bonds_cut": {"Ta–O": 5}, "net_bonds_gained_by_the_rest": {"Ta–O": 1}, "its_ligands": "It had 2 of its 2 ligands already.", "atoms_tried": 8, "largest_move_of_the_rest_Å": 0.82, "doubts": ["Some of these results are doubtful; see the notes after them."], "with_the_rest_in_its_lowest_known_form": {"about": "Another calculation reached a lower structure of the remaining atoms, by taking TaO₂ off the surface with N replaced by 2 O (6 in the cell), in another structure of that surface. Getting there from this one may take several hops, which weren't calculated.", "energy_eV": {"r²SCAN+rVV10": 8.15, "RPBE": 6.75, "rev-vdW-DF2": 7.67}, "doubts": ["Some of these results are doubtful; see the notes after them."], "notes_on_the_results": {"doubts": ["It's magnetic in r²SCAN+rVV10 (1.4 μB over all atoms) but hardly or not at all in RPBE, so that may be r²SCAN's known excess of magnetism."]}}, "notes_on_the_results": {"doubts": ["It's magnetic in r²SCAN+rVV10 (2.2 μB over all atoms) but hardly or not at all in RPBE, so that may be r²SCAN's known excess of magnetism."]}}, {"leaves_as": "NO(g)", "its_unpaired_electrons_in_r²SCAN+rVV10": 1, "energy_eV": {"r²SCAN+rVV10": 9.4, "RPBE": 8.08, "rev-vdW-DF2": 8.9}, "methods_on_the_sign": "they agree", "bonds_cut": {"Ta–N": 4, "Ta–O": 2}, "net_bonds_gained_by_the_rest": {"Ta–Ta": 1, "Ta–O": 1}, "its_ligands": "It had none of its 1 ligand, and took 1 from other atoms.", "atoms_tried": 4, "largest_move_of_the_rest_Å": 1.19, "doubts": ["Some of these results are doubtful; see the notes after them."], "notes_on_the_results": {"doubts": ["It's magnetic in r²SCAN+rVV10 (2.3 μB over all atoms) but hardly or not at all in RPBE, so that may be r²SCAN's known excess of magnetism."]}}], "from_the_starting_surface": [{"leaves_as": "Ta(g)", "its_unpaired_electrons_in_r²SCAN+rVV10": 3, "energy_eV": {"r²SCAN+rVV10": 9.05, "RPBE": 7.91, "rev-vdW-DF2": 9.18}, "methods_on_the_sign": "they agree", "bonds_cut": {"Ta–N": 5}, "atoms_tried": 1, "largest_move_of_the_rest_Å": 0.29}]}, "the_modified_layer": {"about": "All in r²SCAN+rVV10, as means over each group. For the surface's own atoms, two numbers are the values before and after the modification. Bonds are judged by distance. A back bond joins two of the starting surface's atoms, other than H and terminal groups, and counts as broken once it's 25% longer or another atom has gone into it. ICOHP (more negative for a stronger covalent bond, and not a bond energy) and the bond order ICOBI come from our DFT code's own, still provisional projection, and compare only between bonds of the same elements. Bader's charges are left out where their basins are in doubt. Löwdin's depend on the projection, and show only trends.", "added_atoms": [{"atoms": "5 O, bonded to 2 Ta", "height_over_those_Å": 0.54, "Bader_charge_e": -1.2, "Löwdin_charge_e": -0.66, "O–Ta": {"length_Å": 1.936, "range_Å": [1.85, 2.01], "ICOHP_eV": -6.94, "ICOBI": 0.9}}, {"atoms": "5 O, bonded to 3 Ta", "height_over_those_Å": 0.66, "Bader_charge_e": -1.28, "Löwdin_charge_e": -0.69, "O–Ta": {"length_Å": 2.079, "range_Å": [2.02, 2.16], "ICOHP_eV": -4.61, "ICOBI": 0.56}}, {"atoms": "1 O, bonded to 4 Ta, with at least one of those over 0.6 Å above it", "height_over_those_Å": -0.04, "Bader_charge_e": -1.31, "Löwdin_charge_e": -0.69, "O–Ta": {"length_Å": 2.2, "range_Å": [2.09, 2.48], "ICOHP_eV": -3.57, "ICOBI": 0.42}}, {"atoms": "1 O, bonded to 1 Ta", "height_over_those_Å": 1.71, "Bader_charge_e": -0.96, "Löwdin_charge_e": -0.5, "O–Ta": {"length_Å": 1.716, "ICOHP_eV": -12.46, "ICOBI": 1.97}}], "lowest_and_highest_added_atom_over_the_starting_top_Å": [-0.34, 3.89], "mean_distance_to_the_nearest_like_added_atom_Å": {"O": 2.75}, "the_surface's_atoms": [{"atoms": "4 Ta, bonded to 1 O of the added atoms", "rise_Å": -0.04, "Bader_charge_e": [1.65, 1.7], "change_of_Löwdin_charge_e": 0.16, "back_bonds_an_atom": {"before": 6.0, "kept": 4.0, "lost_in_the_exchange": 2.0}, "kept_back_bonds": {"to": "N", "length_Å": [2.222, 2.228], "ICOHP_eV": [-3.33, -3.52], "ICOBI": [0.393, 0.442]}}, {"atoms": "2 Ta, bonded to 2 O of the added atoms", "rise_Å": 0.58, "Bader_charge_e": [1.9, 2.1], "change_of_Löwdin_charge_e": 0.29, "back_bonds_an_atom": {"before": 5.0, "kept": 2.5, "broken": 1.0, "lost_in_the_exchange": 1.5}, "kept_back_bonds": {"to": "N", "length_Å": [2.222, 2.122], "ICOHP_eV": [-3.9, -4.95], "ICOBI": [0.536, 0.676]}}, {"atoms": "3 Ta, bonded to 3 O of the added atoms", "rise_Å": 0.0, "Bader_charge_e": [1.9, 2.12], "change_of_Löwdin_charge_e": 0.23, "back_bonds_an_atom": {"before": 5.0, "kept": 2.3, "lost_in_the_exchange": 2.7}, "kept_back_bonds": {"to": "N", "length_Å": [2.176, 2.138], "ICOHP_eV": [-4.15, -4.36], "ICOBI": [0.584, 0.56]}}, {"atoms": "1 lifted Ta, bonded to 3 O of the added atoms", "rise_Å": 1.9, "Bader_charge_e": [1.9, 2.75], "change_of_Löwdin_charge_e": 0.73, "back_bonds_an_atom": {"before": 5.0, "kept": 1.0, "broken": 1.0, "lost_in_the_exchange": 3.0}, "kept_back_bonds": {"to": "N", "length_Å": [2.214, 1.911], "ICOHP_eV": [-3.95, -7.7], "ICOBI": [0.552, 1.155]}}, {"atoms": "1 lifted Ta, bonded to 4 O of the added atoms", "rise_Å": 1.99, "Bader_charge_e": [1.9, 2.71], "change_of_Löwdin_charge_e": 0.64, "back_bonds_an_atom": {"before": 5.0, "kept": 1.0, "broken": 2.0, "lost_in_the_exchange": 2.0}, "kept_back_bonds": {"to": "N", "length_Å": [2.224, 1.879], "ICOHP_eV": [-3.89, -8.37], "ICOBI": [0.527, 1.306]}}, {"atoms": "1 lifted Ta, bonded to 6 O of the added atoms", "rise_Å": 2.53, "Bader_charge_e": [1.9, 2.89], "change_of_Löwdin_charge_e": 0.78, "back_bonds_an_atom": {"before": 5.0, "kept": 0.0, "broken": 3.0, "lost_in_the_exchange": 2.0}}], "broken_back_bonds_in_the_cell": 8, "the_cell's_net_and_summed_absolute_moments_μB": {"after": [1.82, 1.8], "note": "1.6 of that last sum lies on the held atoms at the slab's back, and not in the modified layer."}}, "levels_eV": {"work_function_before_and_after": {"r²SCAN+rVV10": [3.12, 4.86], "RPBE": [2.94, 4.64], "rev-vdW-DF2": [3.52, 5.07]}, "its_change": {"r²SCAN+rVV10": 1.74, "RPBE": 1.7, "rev-vdW-DF2": 1.56}}, "other_structures": {"others_that_r²SCAN+rVV10_relaxed_to_within_0.01_to_0.2_eV_a_cell": 0, "some_with_other_sites_or_bonds (which needn't be the next lowest)": [{"r²SCAN+rVV10_energy_above_this_one_eV_a_cell": 0.69, "added_atoms": "4 O bonded to 2 Ta; 4 O bonded to 3 Ta; 2 O bonded to 3 Ta, with at least one of those over 0.6 Å above it; 1 O bonded to 1 Ta; 1 O bonded to 4 Ta, with at least one of those over 0.6 Å above it. Broken bonds of the surface's own: 10. New ones: 3."}, {"r²SCAN+rVV10_energy_above_this_one_eV_a_cell": 0.79, "added_atoms": "5 O bonded to 3 Ta; 4 O bonded to 2 Ta; 3 O bonded to 4 Ta, with at least one of those over 0.6 Å above it. Broken bonds of the surface's own: 9. New ones: 3."}]}, "structure": {"about": "Relaxed in r²SCAN+rVV10, in Cartesian Å, and without its 32 deepest atoms.", "cell": [[8.774, 0.0, 0.0], [0.0, 8.774, 0.0], [0.0, 0.0, 26.0]], "added": ["O 2.23 8.71 12.68", "O 3.86 4.76 11.03", "O 6.34 6.73 10.75", "O 0.16 8.61 10.63", "O 2.37 1.98 10.63", "O 0.52 4.27 10.53", "O 4.16 8.55 10.52", "O 2.35 6.83 10.47", "O 4.54 2.03 8.51", "O 2.36 8.70 8.50", "O 6.80 4.24 8.49", "O 8.65 2.38 8.45"], "others": ["Ta 2.13 0.04 10.97", "Ta 4.40 6.55 10.43", "Ta 2.34 3.81 10.34", "Ta 7.64 7.65 9.71", "N 6.58 0.09 8.66", "Ta 0.10 4.45 8.57", "N 8.74 6.50 8.57", "N 4.40 6.54 8.55", "N 2.21 4.32 8.50", "Ta 4.45 8.73 8.43", "Ta 2.18 6.58 8.34", "Ta 6.60 2.21 8.32", "Ta 4.32 6.60 6.49", "Ta 6.58 0.09 6.44", "Ta 4.53 2.22 6.44", "Ta 2.22 4.49 6.42", "Ta 2.15 8.65 6.41", "Ta 6.55 4.24 6.41", "N 8.75 4.36 6.41", "Ta 8.64 2.14 6.41", "Ta 0.11 6.61 6.40", "N 0.00 8.77 6.38", "N 4.39 4.39 6.35", "N 4.33 0.05 6.30", "N 6.59 6.56 6.29", "N 2.19 2.17 6.29"]}, "second_search": {"method": "A random sample of series was searched again, twice as hard and from another seed, with the same DFT.", "lowest_structure_in_r²SCAN+rVV10": "Back bonds broken in the cell, besides those of the atoms that were exchanged: 8. Added atoms that lie beneath a neighbour: 1. Atoms other than H, N, O, S and halogens that lie over 1.2 Å from the starting places that they best match: 4 Ta (up to 3.3 Å; 3 lifted by over 1.5 Å, and at most 2.5).", "mean_energy_of N(surface) + 2 H₂O(g) → 2 O(surface) + NH₃(g) + 1/2 H₂(g), eV": {"r²SCAN+rVV10": -2.91, "RPBE": -2.51, "rev-vdW-DF2": -2.52}, "change_of_the_work_function_eV": {"r²SCAN+rVV10": 1.74, "RPBE": 1.7, "rev-vdW-DF2": 1.56}}, "notes_on_the_results": {"doubts": ["It's magnetic in r²SCAN+rVV10 (1.8 μB over all atoms) but hardly or not at all in RPBE, so that may be r²SCAN's known excess of magnetism.", "In r²SCAN+rVV10 the work function of the slab's held back has moved by -0.26 eV (7%), so the slab is thin for this layer."]}, "run_times": ["r²SCAN+rVV10 relaxation of the starting surface in our DFT code, with other functionals' single points (64 atoms): 1,971 s on 16 vCPUs (AMD EPYC).", "r²SCAN+rVV10 relaxations of a gas in our DFT code, with other functionals' single points, 9 runs (1 to 4 atoms): 29 to 1,274 s each on 8 vCPUs (AMD EPYC).", "r²SCAN+rVV10 relaxations with the treatment undone, in our DFT code (64 atoms): 180 s on 32 vCPUs (Intel Xeon).", "r²SCAN+rVV10 relaxations of the surfaces that products leave behind, in our DFT code, with other functionals' single points, 3 runs (63 to 68 atoms): 1,240 to 9,226 s each on 32 vCPUs (AMD EPYC, AMD EPYC 9755).", "basin hopping on the learned potentials PET-MAD-XS and PET-MAD-S (1.6), 4 runs (70 atoms): 1,899 to 3,286 s each on 16 vCPUs (AMD EPYC).", "random changes to structures, with no calculation, 3 runs: 7 to 10 s each on 4 vCPUs (AMD EPYC).", "relaxations with a learned potential, and not DFT, 3 runs (70 atoms): 22 to 34 s each on one shared H100.", "r²SCAN+rVV10 relaxations of a coverage's candidates in our DFT code, with other functionals' single points, 4 runs (70 atoms): 2,418 to 11,613 s each on 32 vCPUs (AMD EPYC, Intel Xeon)."]}